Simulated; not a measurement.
{"formula": "LiFeBO3", "space_group": "P1", "property": "magnetic ground state among collinear orders", "method": {"name": "r²SCAN+U (U = 2.5 eV on Fe)", "program": "dft", "known_error": "On oxides and halides with a U in our tests, it told rightly whether a magnet has a net moment or is an antiferromagnet in 158 of 184, missed measured ordered moments by 0.3 μB on average, and gave an order to 10 of 11 that really have none. Its competing phases and elements may have used any of our builds. Put on one zero, their energies agreed within 0.13 meV per atom in nine of ten, but about one magnetic run in fifty ended in another state."}, "notes": ["The moments are spins alone, and a site's is that within a sphere whose radius is about 0.4 of its atom's shortest bond.", "A label such as Fe2 counts that element's sites, in the structure's order.", "In our tests on oxides, the gap in r²SCAN with a U missed measured ones by 0.5 eV on average, and was about as often too wide as too narrow.", "With a U, an order of the d orbitals can distort a crystal far more than it really does."], "caution": "Some of these results are doubtful; see the notes after them.", "structure": {"cell": {"a": 3.123, "b": 8.057, "c": 8.065, "alpha": 60.19, "beta": 89.07, "gamma": 89.14}, "sites": [["Li", "1a", 0, 0, 0], ["Li", "1a", 0.0043, 0.2523, 0.4308], ["Li", "1a", 0.9684, 0.5698, 0.6852], ["Fe", "1a", 0.469, 0.2892, 0.0722], ["Fe", "1a", 0.4891, 0.6408, 0.3243], ["Fe", "1a", 0.5194, 0.8922, 0.7206], ["B", "1a", 0.0031, 0.6078, 0.039], ["B", "1a", 0.4906, 0.2744, 0.7048], ["B", "1a", 0.9772, 0.9408, 0.3708], ["O", "1a", 0.0123, 0.1367, 0.2645], ["O", "1a", 0.0447, 0.5212, 0.2348], ["O", "1a", 0.0578, 0.803, 0.9269], ["O", "1a", 0.4714, 0.4716, 0.6171], ["O", "1a", 0.4965, 0.1858, 0.5957], ["O", "1a", 0.5016, 0.1658, 0.9018], ["O", "1a", 0.9073, 0.5, 0.9546], ["O", "1a", 0.9422, 0.8353, 0.28], ["O", "1a", 0.9804, 0.8509, 0.567]], "relaxed_in": "r²SCAN+U (U = 2.5 eV on Fe)", "starting_structure": "a calculated one from the Materials Project"}, "values": {"magnetic_order": "ferrimagnetic", "kind_of_order_is_decided_in_this_method": false, "net_moment_μB_per_formula_unit": 1.33, "magnetisation_T": 0.26, "site_moments_μB": {"Fe2": 3.39, "Fe3": -3.38, "Fe1": 3.38, "O8": 0.05, "O9": -0.05, "O1": 0.06, "O2": 0.05, "O3": -0.04, "O7": 0.04, "O6": 0.03}, "list_of_orders": [{"order": "spins opposed in none of the Fe2–Fe2 pairs at 3.12 Å, none of the Fe1–Fe2 pairs at 4.23 Å, all of the Fe1–Fe3 pairs at 4.24 Å, none of the Fe2–Fe3 pairs at 4.56 Å and all of the Fe1–Fe2 pairs at 4.57 Å", "energy_meV_per_magnetic_atom": -3.8}, {"order": "the ground state's order (spins opposed in none of the Fe2–Fe2 pairs at 3.12 Å, none of the Fe1–Fe2 pairs at 4.23 Å, all of the Fe1–Fe3 pairs at 4.24 Å, all of the Fe2–Fe3 pairs at 4.56 Å and none of the Fe1–Fe2 pairs at 4.57 Å)", "energy_meV_per_magnetic_atom": -3.8}, {"order": "spins opposed in none of the Fe2–Fe2 pairs at 3.12 Å, all of the Fe1–Fe2 pairs at 4.23 Å, none of the Fe1–Fe3 pairs at 4.24 Å, all of the Fe2–Fe3 pairs at 4.56 Å and all of the Fe1–Fe2 pairs at 4.57 Å", "energy_meV_per_magnetic_atom": -3.7}, {"order": "spins opposed in all of the Fe2–Fe2 pairs at 3.12 Å, none of the Fe1–Fe2 pairs at 4.23 Å, none of the Fe1–Fe3 pairs at 4.24 Å, all of the Fe2–Fe3 pairs at 4.56 Å and none of the Fe1–Fe2 pairs at 4.57 Å", "energy_meV_per_magnetic_atom": -0.4}, {"order": "parallel spins", "energy_meV_per_magnetic_atom": 0}]}, "ground_state": {"method": "r²SCAN+U", "program": "dft", "energy_above_hull_meV_per_atom": 6}, "notes_on_the_results": {"notes": ["By their coarse meshes of k-points, the list's energies can be several meV off.", "The crystal's relaxation began in space group P-6 with 18 atoms in the primitive cell, and didn't keep that symmetry.", "Another structure of this formula, one from the Materials Project in space group Cc, lies 5 meV per atom below the crystal.", "The lowest calculated mixture of competing phases rests on the fitted energy of Fe, with which that metal's compounds are usually off by 0.1 eV for each of its atoms, and seldom by over 0.3. Alloys and other metal-rich compounds of Fe are left out in r²SCAN+U, and one of them might lower the mixture.", "The magnetic order is undecided, since the lowest states are too close to rank with confidence. One of them has opposed spins and no net moment, and the values are for another. Spins are parallel out to 3.12 Å, and opposed in all of the Fe1–Fe3 pairs at 4.24 Å and in all of the Fe2–Fe3 pairs at 4.24 Å.", "This is the lowest state found from 33 collinear starts. The list's distances and energies, per Fe, are from rougher runs with fewer k-points, on the structure relaxed from parallel spins. With the full k-points, and relaxed only where that promised a gain, this state lies 3.8 meV per Fe below parallel spins. Relaxing this order promised next to no gain, so its structure is the one to which the parallel start relaxed. The list leaves out further states, from −3.7 up.", "The electrons with a U may settle in several states, and this is the lowest that a search found in this cell. The orbitals with a U have less symmetry than the starting structure, and the atoms were free to follow."]}}